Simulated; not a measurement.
{"formula": "FeNiGe4", "space_group": "I4/mcm", "property": "magnetic ground state among collinear orders", "method": {"name": "r²SCAN", "program": "dft", "known_error": "On metals of V to Ni other than oxides and halides in our tests, it told rightly whether a magnet has a net moment or is an antiferromagnet in 82 of 96, made strong magnets' net moments 14% too large on average, and gave moments to 13 of 22 that have no magnetic order. Its competing phases and elements may have used any of our builds. Put on one zero, their energies agreed within 0.13 meV per atom in nine of ten, but about one magnetic run in fifty ended in another state."}, "notes": ["The moments are spins alone, and a site's is that within a sphere whose radius is about 0.4 of its atom's shortest bond.", "r²SCAN puts the magnetic metals Cr, Fe and Co too low in energy beside many of their compounds, so one that has been made can seem unstable, most of all where that element is among its competing phases.", "Plain r²SCAN's moments in the antiferromagnetic metals that we tested were about right where the measured ones are large, but 1 to 2 μB too high where those are about 2 μB or less. Plain r²SCAN also gives moments, small or large, to many metals that have no magnetic order."], "caution": "Some of these results are doubtful; see the notes after them.", "values": {"magnetic_order": "antiferromagnetic", "kind_of_order_is_decided_in_this_method": true, "net_moment_μB_per_formula_unit": 0.0, "site_moments_μB": {"Fe": [1.93, -1.93]}, "list_of_orders": [{"order": "the ground state's order (spins opposed in all of the Fe–Fe pairs at 4.09 Å and all at 5.19 Å)", "energy_meV_per_magnetic_atom": -166}, {"order": "spins opposed in all of the Fe–Fe pairs at 4.09 Å and none at 5.19 Å", "energy_meV_per_magnetic_atom": -146}, {"order": "spins opposed in half of the Fe–Fe pairs at 4.09 Å and none at 5.19 Å", "energy_meV_per_magnetic_atom": -90}, {"order": "spins opposed in half of the Fe–Fe pairs at 4.09 Å and all at 5.19 Å (1.4 μB on Fe)", "energy_meV_per_magnetic_atom": -57}, {"order": "parallel spins (0.8 μB on Fe)", "energy_meV_per_magnetic_atom": 0}]}, "structure": {"cell": {"a": 5.777, "c": 10.377}, "sites": [["Fe", "4a", 0, 0, 0.25], ["Ni", "4c", 0, 0, 0], ["Ge", "16l", 0.1564, 0.6564, 0.1283]], "relaxed_in": "r²SCAN", "starting_structure": "a calculated one from the Alexandria database"}, "ground_state": {"method": "r²SCAN", "program": "dft", "energy_above_hull_meV_per_atom": 178}, "notes_on_the_results": {"notes": ["By their coarse meshes of k-points, the list's energies can be several meV off.", "Spins are opposed in all of the Fe–Fe pairs at 4.09 Å and in all at 5.19 Å. The spins form alternating (101) layers, 2.5 Å apart.", "This is the lowest state found from 14 collinear starts. The list's distances and energies, per Fe, are from rougher runs with fewer k-points, on one structure close to the final one. With the two compared states relaxed and with the full k-points, this state lies 104 meV per Fe below the state without moments. The list leaves out further states, from −32 up."]}}